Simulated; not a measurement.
{"formula": "La5RhS4", "space_group": "I4/mmm", "property": "Bader charges", "method": {"name": "r²SCAN+rVV10, with Bader's analysis of the density", "program": "our DFT code", "known_error": "In our tests on over 100 crystals, our DFT code's and VASP's mean charges of an element differed by 0.01 e in the median, and by about 0.3 e at most, in perchlorates, where our DFT code's match a calculation with all the electrons."}, "notes": ["Sites are numbered by element in the order of the structure's list, and are given only where an element's atoms differ by 0.05 e or more.", "A Bader charge is not an oxidation state: in a salt it's usually smaller, and in an alloy it also counts how the atoms share the space.", "Our own script averages the atoms' charges, and gives any maximum of the density on a bond between two like atoms of a non-metal or metalloid to those atoms.", "Electrons between the atoms, as in an electride, count as an atom's unless the density has a maximum there."], "structure": {"cell": {"a": 4.162, "c": 29.369}, "sites": [["La", "2a", 0, 0, 0], ["La", "4e", 0, 0, 0.2018], ["La", "4e", 0, 0, 0.4018], ["Rh", "2b", 0, 0, 0.5], ["S", "4e", 0, 0, 0.1015], ["S", "4e", 0, 0, 0.3018]], "relaxed_in": "r²SCAN+rVV10", "starting_structure": "a calculated one from the Alexandria database"}, "values": {"mean_charges_e": {"La": 1.55, "Rh": -1.62, "S": -1.53}, "charges_of_unlike_sites_e": {"La1": 1.43, "La2": 1.57, "La3": 1.6, "S1": -1.5, "S2": -1.57}, "mean_basin_volumes_Å3": {"La": 22.4, "Rh": 30.4, "S": 28.0}}, "ground_state": {"method": "r²SCAN+rVV10", "program": "our DFT code", "energy_above_hull_meV_per_atom": 37, "magnetic_order": "none"}, "run_times": {"this_property": ["Our DFT code, r²SCAN+rVV10 single point with Bader charges (10 atoms, 400 k-points): 35 s on 4 vCPUs (AMD EPYC)."]}}